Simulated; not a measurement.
{"material": "amorphous La₅₈Hf₄₂ oxide", "family": "amorphous high-κ oxides", "design": {"base": "Hf", "second": "La", "second_percent": 58, "third": null, "third_percent": 0, "fourth": null, "fourth_percent": 0, "nitrogen": 0}, "nominal_atomic_percent": {"Hf": 15.5, "La": 21.4, "O": 63.1}, "method": "One cell of this glass, which learned potentials quenched from the melt and DFT then relaxed. One cell's values scatter about the glass's. Springs kept the hot anions from pairing. So fast a quench leaves more disorder than a real glass has, and the composition may really crystallise or unmix. VASP then calculated the cells in r²SCAN+rVV10 at one k-point, without spin. A cell counts as relaxed if no force is over 0.15 eV/Å. A learned potential proposes how the ions follow a strain or a field, and directions in which it slides are pinned. That can leave one cell's modulus a fifth too high. The moduli are Voigt's averages, an upper bound. Neighbours are counted within 1.32 times the cation's usual distance to its three nearest anions, and their means are over the cations. The mean bond length averages each kind of bond's median. The formation energy is from the elements' crystals and molecules, whose runs had their own cutoff and k-meshes, with no correction. The electrons' responses are plain r²SCAN's. The spectrum is of independent electrons on a finer mesh, with the empty bands raised by HSE06's shift. Tauc's line is fitted where α is 30,000 to 200,000 per cm, and no gap is given where it ends well below the cells' lowest transitions. The index is at 633 nm, from ε∞ in a finite field, with that spectrum's dispersion.", "check_against_measurements": {"summary": "Against measurements on dense films and bulk glasses of oxides and oxynitrides, this method's mean error, and its root-mean-square error in a change, were: density 1% low and 5% (45 cases); Young's modulus 18% low and 21% (29 cases); index 1% high and 3% (34 cases); dielectric constant κ 3% low and 37% (76 cases); Tauc gap 13% low and 23% (31 cases, and 1 with no value). Over amorphous materials of all sorts, they were 1% high and 2% for 50 bond lengths, and 1% high and 13% for 53 coordination numbers. No formation energy or thermal conductivity was compared.", "properties": {"density": {"bar": "met", "least_change_taken_as_resolved": "12%"}, "Young's modulus": {"bar": "missed, with an error in a change of 21% (23% among films), against a bar of 11% and 64% for predicting no change", "least_change_taken_as_resolved": "26%"}, "refractive index": {"bar": "missed, with an error in a change of 4.1% among films, against a bar of 3.5% and 19% for predicting no change", "least_change_taken_as_resolved": "7%"}, "dielectric constant κ": {"bar": "missed, with an error in a change of 37% (45% among films), against a bar of 15% and 90% for predicting no change", "least_change_taken_as_resolved": "57%"}, "Tauc gap": {"bar": "missed, with an error in a change of 23%, against a bar of 9% and 39% for predicting no change", "least_change_taken_as_resolved": "26%"}, "mean bond length": {"bar": "missed, with an error in a change of 2.7% among films, against a bar of 2% and 22% for predicting no change", "least_change_taken_as_resolved": "4%"}, "mean coordination number": {"bar": "missed, with an error in a change of 13% (15% among films), against a bar of 10% and 69% for predicting no change", "least_change_taken_as_resolved": "17%"}}}, "known_limit": "In the comparison with measurements, five of nine films with much La or Zr had a calculated κ of 1.6 to 1.8 times the measured one, though two of LaLuO₃ had a third too little. So a rise in κ that comes from adding either may not be real.", "atoms_in_the_cell": {"Hf": 16, "La": 22, "O": 65}, "density_g_per_cm3": 7.444, "youngs_modulus_gpa": 106.364, "mean_coordination": 6.553, "mean_bond_length_angstrom": 2.357, "formation_energy_ev_per_atom": -3.744, "static_dielectric_constant": 22.267, "refractive_index": 2.066, "tauc_gap_ev": 5.233, "bulk_modulus_gpa": 100.281, "shear_modulus_gpa": 40.191, "electronic_dielectric_constant": 4.141, "hse06_gap_between_levels_at_gamma_ev": 4.833, "failures": [], "structure_from_the_learned_potential": {"cubic_cell_side_angstrom": 11.621, "positions_angstrom": {"Hf": [[8.309, 3.421, 7.704], [9.534, 8.977, 7.701], [1.169, 8.48, 4.336], [2.33, 5.273, 0.58], [11.562, 3.025, 7.04], [2.638, 5.729, 6.876], [0.345, 3.425, 10.276], [10.658, 3.3, 1.789], [8.973, 9.16, 10.801], [4.713, 2.695, 3.053], [1.898, 11.109, 9.989], [5.546, 5.766, 11.338], [6.335, 2.762, 11.266], [0.271, 10.846, 7.189], [5.04, 3.329, 5.972], [5.479, 11.278, 11.487]], "La": [[6.784, 8.528, 1.435], [2.786, 0.912, 5.6], [5.056, 10.65, 3.656], [6.567, 6.623, 7.403], [8.175, 0.787, 1.76], [9.982, 5.825, 5.397], [4.547, 8.627, 9.92], [3.505, 2.679, 9.243], [2.135, 1.583, 1.182], [4.531, 6.814, 3.769], [3.324, 8.984, 6.711], [9.331, 0.903, 9.763], [1.691, 4.627, 3.808], [11.053, 10.73, 1.586], [8.605, 9.184, 4.381], [0.458, 7.461, 9.739], [10.414, 7.124, 1.757], [8.923, 5.443, 10.378], [6.2, 11.42, 7.16], [7.582, 4.691, 2.551], [9.194, 1.018, 5.233], [2.428, 8.641, 1.077]], "O": [[4.095, 11.017, 9.949], [4.519, 9.595, 0.724], [10.835, 8.803, 11.521], [3.876, 4.299, 7.434], [5.816, 6.374, 1.677], [6.291, 2.598, 1.769], [0.987, 6.726, 0.36], [3.182, 3.135, 4.91], [4.951, 4.053, 10.538], [6.201, 6.725, 9.751], [9.63, 4.985, 1.133], [7.227, 11.011, 5.214], [0.575, 8.88, 2.492], [5.374, 8.965, 7.774], [4.435, 6.648, 6.188], [4.535, 1.713, 7.162], [8.984, 2.694, 2.84], [4.636, 1.557, 11.47], [0.824, 3.842, 0.857], [3.291, 3.716, 1.935], [3.206, 8.895, 3.729], [9.366, 11.078, 0.022], [10.335, 2.869, 8.642], [8.694, 10.239, 8.984], [9.014, 9.005, 2.114], [6.762, 9.697, 10.906], [1.316, 3.027, 8.421], [2.442, 7.096, 8.2], [11.548, 8.874, 7.698], [10.396, 2.513, 11.414], [10.908, 7.797, 4.601], [2.229, 4.334, 10.432], [9.716, 3.374, 6.093], [9.956, 10.594, 6.413], [11.59, 11.339, 9.145], [11.141, 4.618, 3.404], [7.158, 0.906, 11.097], [2.17, 9.078, 10.233], [7.138, 4.566, 0.21], [0.059, 1.522, 2.229], [8.414, 7.885, 6.477], [4.312, 10.85, 5.827], [6.324, 11.152, 1.785], [9.483, 11.33, 3.416], [1.582, 10.949, 0.457], [5.375, 4.409, 4.048], [6.206, 8.579, 3.728], [6.703, 4.158, 6.704], [8.616, 6.394, 3.721], [9.603, 7.78, 9.33], [11.198, 5.204, 9.949], [5.6, 1.813, 4.685], [2.226, 11.008, 7.836], [2.584, 6.309, 2.453], [8.382, 7.392, 0.073], [3.541, 0.964, 3.095], [1.768, 1.515, 10.484], [3.737, 6.659, 11.419], [8.05, 1.373, 7.347], [1.308, 10.103, 5.479], [0.813, 4.701, 6.248], [8.671, 5.402, 7.918], [0.239, 1.195, 6.252], [7.662, 3.131, 9.616], [2.046, 6.819, 5.18]]}}, "structure_relaxed_by_dft": {"cubic_cell_side_angstrom": 11.574, "positions_angstrom": {"Hf": [[8.272, 3.408, 7.672], [9.495, 8.939, 7.67], [1.181, 8.456, 4.32], [2.322, 5.239, 0.573], [11.505, 3.018, 7.002], [2.642, 5.711, 6.875], [0.341, 3.382, 10.224], [10.623, 3.283, 1.783], [8.941, 9.113, 10.757], [4.691, 2.693, 3.057], [1.877, 11.067, 9.944], [5.523, 5.735, 11.294], [6.294, 2.746, 11.225], [0.256, 10.804, 7.154], [5.034, 3.305, 5.963], [5.454, 11.211, 11.417]], "La": [[6.745, 8.488, 1.411], [2.745, 0.897, 5.615], [5.079, 10.65, 3.689], [6.55, 6.602, 7.372], [8.146, 0.786, 1.725], [9.926, 5.812, 5.424], [4.491, 8.566, 9.851], [3.495, 2.66, 9.208], [2.141, 1.584, 1.178], [4.535, 6.802, 3.754], [3.324, 8.938, 6.659], [9.268, 0.892, 9.7], [1.69, 4.642, 3.815], [11.016, 10.695, 1.571], [8.57, 9.134, 4.347], [0.451, 7.417, 9.708], [10.382, 7.073, 1.787], [8.889, 5.411, 10.336], [6.168, 11.342, 7.194], [7.552, 4.67, 2.549], [9.13, 1.011, 5.21], [2.408, 8.598, 1.071]], "O": [[4.077, 10.983, 9.869], [4.503, 9.518, 0.677], [10.815, 8.776, 11.457], [3.887, 4.284, 7.416], [5.781, 6.34, 1.682], [6.259, 2.58, 1.761], [0.953, 6.67, 0.379], [3.177, 3.121, 4.9], [4.902, 4.035, 10.517], [6.179, 6.695, 9.715], [9.594, 4.955, 1.122], [7.184, 10.949, 5.205], [0.577, 8.873, 2.492], [5.392, 8.923, 7.731], [4.431, 6.62, 6.172], [4.55, 1.701, 7.174], [8.948, 2.681, 2.839], [4.596, 1.542, 11.425], [0.828, 3.792, 0.822], [3.283, 3.731, 1.93], [3.216, 8.884, 3.765], [9.32, 11.035, 0.012], [10.29, 2.863, 8.606], [8.632, 10.2, 8.938], [8.977, 8.987, 2.07], [6.744, 9.645, 10.844], [1.325, 2.993, 8.361], [2.478, 7.091, 8.195], [11.507, 8.821, 7.659], [10.322, 2.49, 11.37], [10.882, 7.744, 4.559], [2.207, 4.346, 10.356], [9.666, 3.358, 6.049], [9.902, 10.545, 6.383], [11.52, 11.282, 9.115], [11.12, 4.617, 3.357], [7.107, 0.892, 10.989], [2.147, 9.046, 10.193], [7.104, 4.538, 0.219], [0.069, 1.515, 2.231], [8.407, 7.831, 6.434], [4.293, 10.824, 5.84], [6.285, 11.112, 1.754], [9.432, 11.292, 3.388], [1.6, 10.918, 0.465], [5.358, 4.4, 4.048], [6.197, 8.55, 3.701], [6.687, 4.155, 6.67], [8.576, 6.369, 3.708], [9.552, 7.738, 9.294], [11.152, 5.173, 9.892], [5.61, 1.796, 4.662], [2.209, 10.995, 7.8], [2.56, 6.326, 2.448], [8.345, 7.343, 0.082], [3.524, 0.969, 3.093], [1.73, 1.518, 10.435], [3.713, 6.63, 11.366], [8.011, 1.354, 7.356], [1.295, 10.085, 5.455], [0.79, 4.72, 6.245], [8.675, 5.382, 7.856], [0.225, 1.188, 6.218], [7.612, 3.156, 9.577], [2.057, 6.811, 5.193]]}}, "run_times": ["melt and quench on the learned potential PET-MAD-S 1.6, 3 runs (103 atoms): 5,199 to 12,039 s each on 4 vCPUs (Intel Xeon).", "r²SCAN+rVV10 relaxation in VASP, 6 runs (100 to 103 atoms): 554 to 1,811 s each on 16 vCPUs (AMD EPYC, Intel Xeon).", "r²SCAN response to a field in VASP, 4 runs (103 atoms): 1,911 to 3,280 s each on 16 vCPUs (AMD EPYC, Intel Xeon).", "r²SCAN+rVV10 force constants in VASP, 4 runs (103 atoms): 1,433 to 2,779 s each on 16 vCPUs (AMD EPYC, Intel Xeon).", "r²SCAN+rVV10 elastic constants in VASP, 6 runs (100 to 103 atoms): 1,703 to 3,362 s each on 16 vCPUs (AMD EPYC, Intel Xeon).", "HSE06 levels in VASP, 4 runs (103 atoms): 433 to 660 s each on 16 vCPUs (AMD EPYC, Intel Xeon).", "r²SCAN optical spectrum in VASP, 4 runs (103 atoms): 1,077 to 1,917 s each on 16 vCPUs (AMD EPYC, Intel Xeon).", "melt and quench on the learned potential PET-MAD-S 1.6 (with VASP's single points, to correct its pressure), 3 runs (100 to 103 atoms): 4,587 to 7,165 s each on 4 vCPUs (Intel Xeon)."]}